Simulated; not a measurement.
{"formula": "Y2Ru2O7", "space_group": "Fd-3m", "property": "band gap", "method": {"name": "HSE06, without phonons or spin–orbit coupling", "program": "dft", "known_error": "In our one test on a magnet of a 4d or 5d metal HSE06's gap was about 2 eV wider than the measured one, and in 44 magnetic insulators of 3d metals it missed by 0.7 eV on average."}, "notes": ["Whether the gap is direct is judged in the zone of the magnetic cell, which is twice as large as the crystal's primitive cell and folds its bands.", "The remaining notes are on the crystal's structure and ground state.", "r²SCAN can choose the wrong magnetic order, or give one to a crystal that really has none."], "caution": "Some of these results are doubtful; see the notes after them.", "structure": {"origin_choice": 2, "cell": {"a": 10.149}, "sites": [["Y", "16c", 0, 0, 0], ["Ru", "16d", 0.5, 0.5, 0.5], ["O", "8a", 0.125, 0.125, 0.125], ["O", "48f", 0.4138, 0.125, 0.125]], "relaxed_in": "r²SCAN", "starting_structure": "a calculated one from the Materials Project"}, "values": {"band_gap_eV": 1.58, "gap_type": "indirect", "least_direct_gap_eV": 1.79}, "ground_state": {"method": "r²SCAN", "program": "dft", "energy_above_hull_meV_per_atom": 0, "band_gap_eV": 0.13, "magnetic_order": "antiferromagnetic", "kind_of_order_is_decided_in_this_method": false}, "notes_on_the_results": {"notes": ["HSE06 can hold up moments and open a false gap in a compound of a 4d or 5d metal that is really a metal, as many ruthenates and molybdates are.", "The remaining notes are on the crystal's structure and ground state.", "The magnetic order is undecided, since the states that were compared may fill their orbitals differently.", "In its magnetic order, a distortion shifts atoms by up to 0.02 Å, which is averaged out in the structure that is given.", "The ground state leaves out spin–orbit coupling, which is strong on Ru, and can change or remove the moments, and with them the order and any gap."]}, "run_times": {"this_property": ["HSE06 single point with band energies (44 atoms, 18 k-points, bands at 1 k-point, spin-polarised): 7.7 min on 32 vCPUs (AMD EPYC)."]}}